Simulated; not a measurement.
{"formula": "Ti6GaC3", "space_group": "P2_1/m", "property": "electric field gradients and quadrupole couplings", "method": {"name": "r²SCAN", "program": "dft", "known_error": "In our tests on 74 crystals, none a known magnet or with a U, 83 quadrupole couplings lay typically 10% from the measured ones, but small ones can be far off, and in four salts with nearly degenerate d orbitals Fe's Mössbauer splittings were mostly 1.6 to 3 times too large."}, "notes": ["The gradients are for atoms at rest. Vzz is the tensor's principal value of largest size. A coupling is the size of eQVzz/h, for the isotope's tabulated quadrupole moment Q (Stone, IAEA, INDC(NDS)-0833, 2021). A site's number counts its element's sites in the structure's order.", "The gradients are those of the magnetic state, whose order, uneven filling of the orbitals or slight distortion can give a site a gradient or an asymmetry that the structure's symmetry forbids. Where it makes a site's atoms differ, the largest is given. An NQR line leaves out the hyperfine field of that order, which would split it."], "caution": "Some of these results are doubtful; see the notes after them.", "values": {"sites": {"Ti1": {"Vzz_1e21_V_per_m2": -2.2, "asymmetry": 0.93, "isotope": "49Ti", "quadrupole_coupling_size_MHz": 13.1, "highest_NQR_line_MHz": 2.55}, "Ti2": {"Vzz_1e21_V_per_m2": -1.53, "asymmetry": 0.87, "isotope": "49Ti", "quadrupole_coupling_size_MHz": 9.11, "highest_NQR_line_MHz": 1.79}, "Ti3": {"Vzz_1e21_V_per_m2": 7.42, "asymmetry": 0.01, "isotope": "49Ti", "quadrupole_coupling_size_MHz": 44.3, "highest_NQR_line_MHz": 9.5}, "Ti4": {"Vzz_1e21_V_per_m2": 1.42, "asymmetry": 0.56, "isotope": "49Ti", "quadrupole_coupling_size_MHz": 8.46, "highest_NQR_line_MHz": 1.75}, "Ti5": {"Vzz_1e21_V_per_m2": 4.01, "asymmetry": 0.5, "isotope": "49Ti", "quadrupole_coupling_size_MHz": 23.9, "highest_NQR_line_MHz": 5.0}, "Ti6": {"Vzz_1e21_V_per_m2": 3.67, "asymmetry": 0.73, "isotope": "49Ti", "quadrupole_coupling_size_MHz": 21.9, "highest_NQR_line_MHz": 4.43}, "Ga": {"Vzz_1e21_V_per_m2": 9.42, "asymmetry": 0.82, "Vzz_axis": "along b", "isotope": "69Ga", "quadrupole_coupling_size_MHz": 39.0, "highest_NQR_line_MHz": 21.6}, "C1": {"Vzz_1e21_V_per_m2": 0.76, "asymmetry": 0.21}, "C2": {"Vzz_1e21_V_per_m2": 0.4, "asymmetry": 0.19}, "C3": {"Vzz_1e21_V_per_m2": 1.58, "asymmetry": 0.32}}}, "structure": {"cell": {"a": 8.971, "b": 3.061, "c": 9.833, "beta": 103.33}, "sites": [["Ti", "2e", 0.024, 0.25, 0.1293], ["Ti", "2e", 0.1776, 0.25, 0.7445], ["Ti", "2e", 0.3075, 0.25, 0.2918], ["Ti", "2e", 0.4212, 0.25, 0.5858], ["Ti", "2e", 0.7081, 0.25, 0.9727], ["Ti", "2e", 0.8823, 0.25, 0.5409], ["Ga", "2e", 0.5485, 0.25, 0.1737], ["C", "2e", 0.1326, 0.25, 0.9487], ["C", "2e", 0.6522, 0.25, 0.5635], ["C", "2e", 0.9808, 0.25, 0.3475]], "relaxed_in": "r²SCAN", "starting_structure": "a calculated one from the Alexandria database"}, "ground_state": {"method": "r²SCAN", "program": "dft", "energy_above_hull_meV_per_atom": 106, "magnetic_order": "ferromagnetic", "kind_of_order_is_decided_in_this_method": false}, "notes_on_the_results": {"notes": ["By Löwdin's projections, Ga's p orbital along the axis of Vzz holds 0.73 electrons, and the two across it 0.98 each on average. These counts move charge from anions to cations, so they compare only between sites with like neighbours, and to about 0.03 electron. In our tests such counts followed large changes of a gradient, but not always those of about 10%.", "At Ti1, Ti2, Ti3, Ti4, Ti5, Ti6, C1, C2 and C3, a coarser mesh of k-points may change the gradient by up to a quarter, or by 0.04 × 10²¹ V/m² where it is small.", "Where the asymmetry is near 1, Vzz's sign and axis say little.", "The remaining notes are on the crystal's structure and ground state.", "The magnetic order is undecided, since a rougher run with opposed spins, which are slight within the atomic spheres, ended near or below parallel spins and wasn't followed up. DFT often gives a metal weak moments that the real one lacks, so this one's may not be real."]}, "run_times": {"this_property": ["r²SCAN single point with electric field gradients, 2 runs (20 atoms, spin-polarised): 70 s (330 k-points) and 2.0 min (780 k-points) on 16 vCPUs (AMD EPYC).", "r²SCAN single point (20 atoms, 330 k-points, spin-polarised): 77 s on 16 vCPUs (AMD EPYC).", "Together these used 71 vCPU-minutes."]}}